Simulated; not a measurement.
{"formula": "YSiBO5", "space_group": "P3_121", "property": "refractive index and optical absorption", "method": {"name": "r²SCAN by independent particles, moved to HSE06's gap, without excitons, local fields, phonons or spin–orbit coupling", "program": "dft", "known_error": "In our tests on 54 crystals with direct gaps over 1.2 eV, it missed the refractive index measured below the gap by 3% on average, while Abbe numbers were about a quarter too high, and absorption near the edge was often only half the measured."}, "notes": ["The onsets share the error of HSE06's gap. In our tests on 19 crystals other than halides to which it gave over 6 eV, HSE06 missed the measured gap, mostly an edge of absorption, by 0.65 eV on average, and was usually too narrow.", "The remaining notes are on the crystal's structure and ground state.", "The gap in r²SCAN is typically 20 to 30% too narrow, by our tests."], "caution": "The crystal's structure or ground state is in some doubt; see the notes after the results.", "values": {"refractive_index_at_long_wavelengths": 1.75, "electronic_permittivity": 3.07, "refractive_index_at_589_nm": 1.77, "birefringence_at_long_wavelengths": 0.001, "birefringence_at_589_nm": 0.002, "abbe_number": 68, "onset_of_direct_absorption_at_1_per_μm_eV": 6.83, "onset_above_band_gap_eV": 0.09, "onset_of_direct_absorption_at_10_per_μm_eV": 7.96, "direct_absorption_at_589_nm_per_μm": 0, "efficiency_of_an_ideal_solar_cell_0.5_μm_thick_by_direct_absorption_percent": 0.0}, "structure": {"cell": {"a": 6.58, "c": 6.678}, "sites": [["Y", "3a", 0.4132, 0, "1/3"], ["Si", "3b", 0.4313, 0, "5/6"], ["B", "3a", 0.8901, 0, "1/3"], ["O", "3b", 0.9547, 0, "5/6"], ["O", "6c", 0.1377, 0.619, 0.3402], ["O", "6c", 0.1616, 0.3567, 0.0312]], "relaxed_in": "r²SCAN", "starting_structure": "a guess, made by putting other elements into another crystal's structure, and relaxing or resizing it with learned potentials"}, "ground_state": {"method": "r²SCAN", "program": "dft", "energy_above_hull_meV_per_atom": 35, "magnetic_order": "none"}, "notes_on_the_results": {"notes": ["Every transition is moved up by 1.10 eV, which makes the least direct gap 6.74 eV, as in HSE06. That is also its band gap.", "The transition across r²SCAN's least direct gap, at Γ, is forbidden or nearly so: its Kane energy 2|p|²/m is under 0.01 eV. The first transition at that point whose mean Kane energy is 1 eV or more lies 1.08 eV higher.", "Some polarisation reaches 1 per μm at 6.81 eV, and at 7.18 eV all of them do, a spread of 0.38 eV. By axis, it is first reached at 6.81 eV across c and 7.18 eV along c.", "Up to 14 eV, the mean ε₂, smoothed by 0.1 eV, has peaks of 4.3 at 9.9 eV and 4.0 at 11.1 eV.", "The remaining notes are on the crystal's structure and ground state.", "Another structure of this formula, one built by analogy with a form of NdSiBO₅, in space group P3_1, lies 17 meV per atom below the crystal."]}, "run_times": {"this_property": ["HSE06 single point with band energies (24 atoms, 3×3×3 k-mesh, bands at 4 k-points): 30 s on 16 vCPUs (AMD EPYC).", "r²SCAN single point with independent-particle optics (24 atoms, 5×5×5 k-mesh, 151 bands, k·p interpolation between the k-points): 70 s on 4 vCPUs (AMD EPYC).", "r²SCAN single point with independent-particle optics (24 atoms, 5×5×5 k-mesh, 1 k-point for the optics, 59 empty bands): 35 s on 4 vCPUs (AMD EPYC).", "Together these used 15 vCPU-minutes."]}}